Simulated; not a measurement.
{"formula": "MnU2O2Se3", "space_group": "I4/mmm", "property": "relaxed structure and formation energy", "method": {"name": "r²SCAN", "program": "dft", "known_error": "On compounds of Pa to Cm in our tests, with or without rVV10, it missed over 50 measured formation enthalpies by 0.07 to 0.08 eV per atom and 147 volumes by 2.2% on average. Its competing phases and elements may have used any of our builds. Put on one zero, their energies agreed within 0.13 meV per atom in nine of ten, but about one magnetic run in fifty ended in another state."}, "notes": ["A learned potential took the relaxation's first steps, and DFT finished it. No distortion of lower symmetry was looked for, except any that an order of spins or orbitals brings, so the crystal may be unstable against one.", "The values with spin–orbit coupling rest on a further run, with no atom moved and the spins started along c. All the others leave it out. With Pa to Cm we haven't tested the coupling's effect on the formation energy against measurement, and it can differ much between functionals and between programs.", "The hull is built from a list of measured and predicted phases of these elements, in the same method. Most of those were relaxed by a learned potential and then loosely by DFT, which in a few left the potential's cell as it was.", "In our tests the cohesive energies of 22 transition metals missed by 0.4 eV per atom on average, and a compound carries its elements' errors in proportion.", "In our tests the cohesive energies of Th to Cm missed by up to 1 eV per atom.", "The states at the Fermi level are averaged over about 0.1 eV.", "A label such as Se1 counts that element's sites, in the structure's order.", "Our list of phases has no other structure of this formula, so none was compared.", "A partly filled 5f shell has several states in r²SCAN, and a calculation can end in one that is up to 0.1 eV per atom above the lowest, with another gap and another ranking of the magnetic orders.", "The moments on uranium are the spins alone, without the orbital moment, which opposes the spin and is usually as large or larger. The real moments on uranium, and their order, may be quite different, or they may vanish.", "Uranium has no stable isotope, so this crystal is radioactive.", "r²SCAN puts the filled 5f levels of uranium too high and the empty ones too low, which can close a gap, and then makes its magnetic order unreliable.", "Without a U, r²SCAN can turn an insulating sulfide or selenide with moments into a metal, as r²SCAN did GaV₄S₈ in our tests, though most such metals had no gap in HSE06 either.", "r²SCAN can give a metal moments that are too large, or that the real one lacks, and can choose the wrong order."], "values": {"formation_energy_eV_per_atom": -2.222, "energy_above_hull_meV_per_atom": 45, "cohesive_energy_eV_per_atom": 5.65, "band_gap_eV": 0.0, "states_at_fermi_level_per_eV_per_atom": 0.43, "unenhanced_sommerfeld_coefficient_mJ_per_K2_per_mol_of_atoms": 1.0, "density_g_per_cm3": 8.62, "volume_Å3_per_atom": 19.27, "magnetic_order": "ferromagnetic", "kind_of_order_is_decided_in_this_method": true, "net_moment_μB_per_formula_unit": 9.0, "formation_energy_with_spin_orbit_eV_per_atom": -2.219, "band_gap_with_spin_orbit_eV": 0.0, "states_at_fermi_level_with_spin_orbit_per_eV_per_atom": 0.34, "dimensions_of_bonding": 3, "is_polar": false, "nearest_neighbours_Å": {"U–O": 2.34, "Mn–Se": 2.53}, "neighbours": {"Mn": "6 Se (2 at 2.53 and 4 at 2.74 Å) [MnSe₆ octahedron]", "U": "4 O at 2.34 Å and 4 Se at 3.03 Å [2 more Se at 3.82 to 3.92 Å]", "O": "4 U at 2.34 Å", "Se1": "4 Mn at 2.74 Å", "Se2": "1 Mn at 2.53 Å and 4 U at 3.03 Å"}, "shortest_distances_of_other_pairs_Å": {"U–U": 3.8, "Mn–Mn": 3.87}, "lowest_mixture_of_other_formulas": [{"formula": "UOSe", "space_group": "P4/nmm", "share_of_atoms": 0.75, "formation_energy_eV_per_atom": -2.708, "structure_is_from": "the Materials Project"}, {"formula": "MnSe", "space_group": "F-43m", "share_of_atoms": 0.25, "formation_energy_eV_per_atom": -0.94, "structure_is_from": "the Materials Project"}], "energy_above_that_mixture_meV_per_atom": 45}, "structure": {"cell": {"a": 3.874, "c": 20.543}, "sites": [["Mn", "2a", 0, 0, 0], ["U", "4e", 0, 0, 0.3141], ["O", "4d", 0, 0.5, 0.25], ["Se", "2b", 0, 0, 0.5], ["Se", "4e", 0, 0, 0.1233]], "relaxed_in": "r²SCAN", "before_relaxation": {"source": "a calculated one, made by putting other elements into a structure from the Materials Project or the Crystallography Open Database and relaxing it with the learned potential PET-OMat", "space_group": "I4/mmm", "cell": {"a": 3.825, "c": 20.815}, "sites": [["Mn", "2a", 0, 0, 0], ["U", "4e", 0, 0, 0.3141], ["O", "4d", 0, 0.5, 0.25], ["Se", "2b", 0, 0, 0.5], ["Se", "4e", 0, 0, 0.1229]]}}, "notes_on_the_results": {"notes": ["Through its 6 Se, Mn shares edges with 4 Mn, and corners with 4 Mn (Mn–Se–Mn 180°) and 8 U. Through its 4 O and 4 Se, U shares faces with 4 U, edges with 4 U, and corners with 4 Mn and 4 U.", "The formation energy is relative to antiferromagnetic δ-Mn (lower in r²SCAN than its usual form), α-U, O₂ molecules and trigonal Se.", "The MnSe in the mixture lies 40 meV per atom below its usual form, which is in space group Fm-3m (COD 1541251)."]}, "run_times": {"relaxation_and_ground_state": ["r²SCAN single point, 7 runs (spin-polarised): from 24 s (8 atoms, 288 k-points, light settings) to 57 s (8 atoms, 675 k-points) on 4 vCPUs, summing to 4.2 min.", "r²SCAN single point, 2 runs (spin-polarised): 54 s (8 atoms, 784 k-points) and 55 s (32 atoms, 98 k-points, light settings) on 16 vCPUs (Intel Xeon).", "r²SCAN relaxation, 5 runs (spin-polarised): from 81 s (8 atoms, 256 k-points, 7 steps) to 2.8 min (16 atoms, 128 k-points, 7 steps) on 16 vCPUs, summing to 10 min.", "r²SCAN single point, 5 runs (16 atoms, spin-polarised): from 18 s (144 k-points, light settings) to 46 s (196 k-points, light settings) on 16 vCPUs (Intel Xeon), summing to 2.3 min.", "r²SCAN single point, 2 runs (16 atoms, 144 k-points, spin-polarised, light settings): 15 to 16 s each on 4 vCPUs (AMD EPYC).", "r²SCAN single point with band energies, 2 runs (8 atoms, 784 k-points, spin-polarised): 39 s (bands at 6 k-points) and 52 s (bands at 157 k-points) on 16 vCPUs (Intel Xeon).", "r²SCAN single point with density of states (8 atoms, 144 k-points, 1,152-point k-mesh for the density of states, spin-polarised): 19 s on 16 vCPUs (Intel Xeon).", "r²SCAN+SOC single point with density of states (8 atoms, 144 k-points, 1,152-point k-mesh for the density of states): 39 s on 16 vCPUs (Intel Xeon).", "Together these used 4.8 vCPU-hours."]}}